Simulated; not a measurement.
{"formula": "FeS2", "space_group": "Pa-3", "property": "the electronic and static permittivities, Born charges and optical vibrations at Γ", "method": {"name": "the dielectric response, starting from the crystal as relaxed in PBE0", "program": "our DFT code", "run_in": "PBE0", "as_run": ["Our DFT code calculated the response to a field and the vibrations at Γ by perturbation theory in PBE0, for the relaxed crystal. The force constants come from a coarser k-mesh than usual, and are corrected by the change that r²SCAN shows between the two."], "by_quantity": ["birefringence: PBE0, of the electrons alone, at long wavelengths; in size", "refractive index: PBE0, of the electrons alone, at long wavelengths"], "in_general": "Perturbation theory gives the electronic permittivity and, except in most magnets, the Born charges. Where it can't take the ground state's functional, another stands in. Harmonic vibrations give the ions' part. Against measurements, r²SCAN's electronic permittivity was typically 5% off (HSE06's 2%), at worst 31% high or 66% low, and the top frequency 3%. Across 120 crystals, r²SCAN's static permittivity was typically 4% off below 20, and 21% above. Our DFT code gives the electrons' response and force constants. A repeat uses VASP. Our own scripts take slopes where runs give only forces or Berry phases, impose symmetry and sum rules, find the modes, and apply Gonze and Lee's formulas."}, "notes": ["Our DFT code calculated the response to a field and the vibrations at Γ by perturbation theory in PBE0, for the relaxed crystal. The force constants come from a coarser k-mesh than usual, and are corrected by the change that r²SCAN shows between the two."], "structure": {"cell": {"a": 5.424}, "sites": [["Fe", "4a", 0, 0, 0], ["S", "8c", 0.3887, 0.3887, 0.3887]], "relaxed_in": "PBE0", "starting_structure": "a measured one from the Crystallography Open Database"}, "values": {"electronic_permittivity": 9.38, "static_permittivity": 10.1, "refractive_index": 3.062, "birefringence": 0, "lowest_optical_vibration_at_Γ_in_cm⁻¹": 218, "highest_vibration_at_Γ_without_the_longitudinal_shift_in_cm⁻¹": 517, "highest_vibration_at_Γ_with_the_longitudinal_shift_in_cm⁻¹": 517}, "notes_on_the_results": {"notes": ["Electronic permittivity ε∞, with the ions held: 9.38. Well below the gap and above the vibrations, the mean gives a refractive index of 3.062.", "Born charges in e, as means over directions: Fe −1.59 (principal values −1.94, −1.42 and −1.42), S +0.80 (principal values +0.58, +0.58 and +1.23).", "Static permittivity, with the ions free and the cell held: 10.1. Of the 0.72 that the ions add to the mean, 0.52 comes from the vibration at 423 cm⁻¹ (kinetic energy 53% Fe and 47% S), 0.10 from that at 357 cm⁻¹ (77% S and 23% Fe) and 0.08 from that at 297 cm⁻¹ (88% Fe and 12% S). The polar vibrations' mean frequency, weighted by what each adds and taken over inverse squares, is 391 cm⁻¹. That leaves out those under 297 cm⁻¹, which together add only 0.02.", "Optical vibrations at Γ, without the longitudinal shift, in cm⁻¹: 218, 222* (×3), 244 (×2), 297* (×3), 348, 357* (×3), 364 (×2), 367 (×3), 372 (×3), 373* (×3), 382 (×2), 423* (×3), 485, 517 (×3). Those marked * are infrared-active. The lowest one's kinetic energy is 65% Fe and 35% S, and the highest one's 100% S. With the field that a long polar wave brings, the polar vibrations reach 435 cm⁻¹ at most, so the highest frequency is still the 517 of one that isn't polar."]}, "run_times": {"this_calculation": ["Our DFT code, PBE0 DFPT Γ-point phonons with their ground state (12 atoms, 54 k-points): 4.1 min on 16 vCPUs (Intel Xeon).", "Our DFT code, r²SCAN DFPT Γ-point phonons with their ground state, 2 runs (12 atoms): 55 s (54 k-points) and 63 s (128 k-points) on 16 vCPUs (Intel Xeon).", "Our DFT code, PBE0 single point (12 atoms, 54 k-points): 16 s on 16 vCPUs (Intel Xeon).", "Our DFT code, PBE0 DFPT permittivity and Born charges with their ground state (12 atoms, 54 k-points): 72 s on 16 vCPUs (Intel Xeon).", "Together these used 2.0 vCPU-hours."]}}